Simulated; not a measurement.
{"formula": "CsTaB2O6", "space_group": "Pmn2_1", "property": "lattice thermal conductivity", "of": {"temperature_K": 300}, "method": {"name": "the phonons' Boltzmann equation by relaxation times, with three-phonon and isotope scattering, and wave-like tunnelling between branches, on forces from r²SCAN", "program": "The DFT code and phono3py 4.13, with our own scripts for the force constants", "known_error": "In our tests near 300 K, some in PBEsol, crystals that were too anharmonic for this method or had imaginary modes came out at 0.3 to 4 times the measured value."}, "notes": ["Wavevectors q are in the reciprocal axes of the conventional cell.", "The values leave out spin–orbit coupling.", "The remaining notes are on the crystal's structure and ground state.", "In a wide-gap oxide of Ti, V, Nb, Ta, Mo or W, the gap in r²SCAN is typically 0 to 15% below the measured edge of absorption, by our tests."], "caution": "Some of these results are doubtful; see the notes after them.", "structure": {"cell": {"a": 7.606, "b": 3.91, "c": 9.834}, "sites": [["Cs", "2a", 0, -0.0164, 0], ["Ta", "2a", 0, 0.5592, 0.3852], ["B", "4b", 0.1626, 0.4938, 0.6741], ["O", "2a", 0, 0.0382, 0.3827], ["O", "2a", 0, 0.4806, 0.7402], ["O", "4b", 0.1756, 0.5334, 0.5378], ["O", "4b", 0.1914, 0.5368, 0.2517]], "relaxed_in": "r²SCAN", "starting_structure": "a measured one from the Crystallography Open Database"}, "values": {"conductivity_W_per_m_K": null}, "ground_state": {"method": "r²SCAN", "program": "dft", "energy_above_hull_meV_per_atom": 0, "magnetic_order": "none"}, "notes_on_the_results": {"notes": ["The conductivity isn't settled, since the fitted force constants give an imaginary phonon, of 4i cm⁻¹, which may be the fit's error or a real instability.", "With the imaginary modes simply left out, phono3py gives 1.6 W/(m K) at 300 K, as a mean over directions, with principal values from 1.1 to 2.3. That is by relaxation times and tunnelling, and without four-phonon scattering. It may be far off, and counts as no value. In our test in DFT, five real crystals with modes of up to 110i cm⁻¹ came out at 0.3 to 1.9 times their measured conductivities.", "Its harmonic spectrum, by frozen waves, leaves it unsettled whether any mode is imaginary. The lowest came out at 12i cm⁻¹ at q = (0, 1/2, 0)."]}, "run_times": {"this_property": ["Drawing of randomly displaced supercells: 2 s on 4 vCPUs (Intel Xeon).", "r²SCAN single point, 45 runs: from 12 s (100 atoms, 2 k-points) to 2.0 min (100 atoms, 6 k-points) on 4 vCPUs, summing to 29 min.", "r²SCAN single point, 28 runs: from 7 s (80 atoms, 4 k-points) to 53 s (100 atoms, 2×2×2 k-mesh) on 16 vCPUs, summing to 5.6 min.", "r²SCAN single point (100 atoms, 8 k-points): 3 s on one H100 GPU.", "r²SCAN DFPT permittivity and Born charges with their ground state (20 atoms, 36 k-points, further k-points of its own for the field's response): 72 s on 4 vCPUs (Intel Xeon 6975P-C).", "phono3py and FourPhonon, phonon Boltzmann transport with three-phonon scattering and randomly sampled four-phonon processes, after a fit of force constants to given forces, unfinished (20 atoms, 385 three-phonon q-points): 1.9 min on 16 vCPUs (Intel Xeon).", "phono3py, phonon Boltzmann transport by relaxation times with three-phonon scattering, after a fit of force constants to given forces (20 atoms, 385 q-points): 3.9 min on 16 vCPUs (AMD EPYC).", "Together these used 5.0 vCPU-hours and 3 s of an H100."]}}